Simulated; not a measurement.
{"formula": "K5NpO6", "space_group": "C2/m", "property": "refractive index and optical absorption", "method": {"name": "r²SCAN by independent particles, moved to HSE06's gap, without excitons, local fields, phonons or spin–orbit coupling", "program": "dft", "known_error": "In our tests on 54 crystals with direct gaps over 1.2 eV, it missed the refractive index measured below the gap by 3% on average, while Abbe numbers were about a quarter too high, and absorption near the edge was often only half the measured."}, "notes": ["The onsets share the error of HSE06's gap. In our three tests on gaps that end in an empty f level, HSE06 without spin–orbit coupling lay 0 to 1.1 eV above the measured optical gap.", "Coordinates of k are in the reciprocal axes of the conventional cell.", "The remaining notes are on the crystal's structure and ground state.", "Where empty 5f levels set the gap, that in r²SCAN can be far narrower than a hybrid functional's, and we haven't tested it against measurement.", "With spin–orbit coupling a gap in r²SCAN is usually too narrow, so it needn't be nearer the real one than the gap without."], "caution": "Some of these results are doubtful; see the notes after them.", "structure": {"cell": {"a": 6.505, "b": 11.114, "c": 6.352, "beta": 110.52}, "sites": [["K", "2a", 0, 0, 0], ["K", "4g", 0, 0.3294, 0], ["K", "4h", 0, 0.1659, 0.5], ["Np", "2d", 0, 0.5, 0.5], ["O", "4i", 0.3132, 0, 0.6952], ["O", "8j", 0.1953, 0.3707, 0.7014]], "relaxed_in": "r²SCAN", "starting_structure": "a calculated one from the Alexandria database"}, "values": {"refractive_index_at_long_wavelengths": 1.79, "electronic_permittivity": 3.21, "refractive_index_at_589_nm": 1.84, "refractive_index_at_589_nm_by_polarisation": {"at 11° from a": 1.83, "along b": 1.83, "at 32° from c": 1.85}, "birefringence_at_long_wavelengths": 0.013, "birefringence_at_589_nm": 0.015, "abbe_number": 23, "onset_of_direct_absorption_at_1_per_μm_eV": 4.37, "onset_above_band_gap_eV": 1.02, "onset_of_direct_absorption_at_10_per_μm_eV": 4.51, "direct_absorption_at_589_nm_per_μm": 0, "efficiency_of_an_ideal_solar_cell_0.5_μm_thick_by_direct_absorption_percent": 0.4}, "ground_state": {"method": "r²SCAN", "program": "dft", "energy_above_hull_meV_per_atom": 0, "magnetic_order": "none"}, "notes_on_the_results": {"notes": ["Every transition is moved up by 1.75 eV, which makes the least direct gap 3.37 eV, as in HSE06. That is also its band gap, to within 0.02 eV.", "The transition across r²SCAN's least direct gap, at the zone-boundary point k = (0, 0, 0.5), is forbidden or nearly so: its Kane energy 2|p|²/m is under 0.01 eV. No transition at that point up to 3.0 eV higher has a mean Kane energy of 1 eV.", "Direct absorption that is under 1 per μm, but can still matter in a thick piece, begins at the least direct gap of 3.37 eV.", "The polarisations' onsets lie close together: their spread, from where one reaches 1 per μm to where all do, is 0.04 eV.", "Up to 10 eV, the mean ε₂, smoothed by 0.1 eV, has peaks of 6.8 at 4.7 eV, 1.3 at 6.2 eV, 5.6 at 7.4 eV and 6.0 at 8.4 eV.", "The shift exceeds the gap that it corrects, so the strength of the absorption near the edge is uncertain. With an empty 5f shell, the real absorption can begin far under HSE06's gap. UO₃'s begins about 1 eV under it (Wei et al., Chem. Sci. 16, 6744, 2025), and uranyl salts absorb from 2.5 eV (Skrodzki et al., Sci. Rep. 8, 11629, 2018), though our HSE06 gives UO₂F₂ a gap of 5.0 eV. If p, d or f levels of Np form a band edge, spin–orbit coupling mixes them, which can brighten a weak or forbidden transition, though not one that parity forbids. r²SCAN misplaces the f levels of Np, so the transitions from or to them are unreliable.", "Spin–orbit coupling, which is left out, narrows the least direct gap by 0.40 eV, and may move the onsets by as much. A solar cell's efficiency could be far from this one."]}, "run_times": {"this_property": ["HSE06 single point with band energies (12 atoms, 40 k-points, bands at 3 k-points): 5.4 min on 16 vCPUs (AMD EPYC).", "r²SCAN single point with independent-particle optics, 2 runs (12 atoms, 100 k-points): 18 s (1 k-point for the optics, 31 empty bands) and 5.0 min (56 empty bands, k·p interpolation between the k-points) on 4 vCPUs (AMD EPYC).", "Together these used 1.8 vCPU-hours."]}}